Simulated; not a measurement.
{"formula": "CdGa4Sb4Se", "space_group": "R3m", "property": "Seebeck coefficient against doping and temperature", "of": {"carriers": "holes"}, "method": {"name": "Boltzmann equation at a constant relaxation time, on HSE06's bands with spin–orbit coupling, as our own script fitted them to its levels and r²SCAN's", "program": "The DFT code and BoltzTraP2 26.3.1", "known_error": "In our tests on 16 doped crystals with gaps under 1 eV in r²SCAN, it missed 66 measured coefficients by 20 μV/K in the median, and nine in ten by under 70. Our checks add no k-points between the lines that a note describes, so a value can occasionally be off by several times what they show, above all where many bands cross near an edge, as in a supercell."}, "notes": ["Each mass is that of one parabolic band with as many holes and the same conductivity or Seebeck coefficient. Those are of the holes alone, and count the undoped crystal's own among them.", "While one sign of carrier conducts, the coefficient depends on how the relaxation time changes with energy, and not on its length. The second set of values has scattering in proportion to the density of states, which in doped crystals missed measurements by more, nearly always falling short, and sometimes had the wrong sign.", "Doping only moves the Fermi level in the static crystal's bands, which is crude at 10²¹ per cm³. Phonon drag and polarons are left out, and whether the crystal can be so doped or so heated isn't calculated.", "The remaining notes are on the crystal's structure and ground state.", "The ground state's two gaps alone don't show whether spin–orbit coupling has inverted the bands.", "With spin–orbit coupling a gap in r²SCAN+rVV10 is usually too narrow, unless the bands are inverted, so it needn't be nearer the real one than the gap without."], "caution": "Some of these results are doubtful; see the notes after them.", "structure": {"cell": {"a": 4.312, "c": 53.007}, "sites": [["Cd", "3a", 0, 0, 0], ["Ga", "3a", 0, 0, 0.1981], ["Ga", "3a", 0, 0, 0.3986], ["Ga", "3a", 0, 0, 0.5979], ["Ga", "3a", 0, 0, 0.7982], ["Sb", "3a", 0, 0, 0.1481], ["Sb", "3a", 0, 0, 0.5479], ["Sb", "3a", 0, 0, 0.7481], ["Sb", "3a", 0, 0, 0.9478], ["Se", "3a", 0, 0, 0.3526]], "relaxed_in": "r²SCAN+rVV10", "starting_structure": "a calculated one, made by putting other elements into a structure from the Materials Project or the Crystallography Open Database and relaxing it with the learned potential PET-OMat"}, "values": {"net_doping_per_cm3": [1e+18, 1e+19, 1e+20, 1e+21], "seebeck_coefficient_microvolt_per_K": {"300 K": [312, 132, 46, null], "600 K": [409, 221, 95, null], "900 K": [346, 291, 145, null]}, "seebeck_coefficient_with_scattering_by_density_of_states_microvolt_per_K": {"300 K": [252, 83, 5, null], "600 K": [337, 154, 23, null], "900 K": [-80, 198, 55, null]}, "seebeck_coefficient_by_axis_microvolt_per_K": {"a": {"300 K": [312, 132, 40, null], "600 K": [406, 217, 89, null], "900 K": [369, 285, 139, null]}, "c": {"300 K": [307, 174, 126, null], "600 K": [538, 367, 173, null], "900 K": [48, 408, 215, null]}}, "conductivity_over_relaxation_time_1e18_per_ohm_m_s": {"300 K": [0.15, 1.2, 5.6, null], "600 K": [0.098, 0.89, 5.5, null], "900 K": [0.087, 0.7, 5.2, null]}, "conductivity_over_relaxation_time_by_axis_1e18_per_ohm_m_s": {"a": {"300 K": [0.22, 1.8, 7.9, null], "600 K": [0.14, 1.3, 7.7, null], "900 K": [0.12, 1.0, 7.2, null]}, "c": {"300 K": [0.0056, 0.041, 1.1, null], "600 K": [0.0067, 0.07, 1.2, null], "900 K": [0.018, 0.1, 1.3, null]}}, "undoped_seebeck_coefficient_microvolt_per_K": {"300 K": -516, "600 K": -310, "900 K": -253}, "undoped_seebeck_coefficient_with_scattering_by_density_of_states_microvolt_per_K": {"300 K": -982, "600 K": -497, "900 K": -332}, "undoped_seebeck_coefficient_by_axis_microvolt_per_K": {"a": {"300 K": -326, "600 K": -226, "900 K": -204}, "c": {"300 K": -1073, "600 K": -570, "900 K": -430}}, "undoped_conductivity_over_relaxation_time_1e18_per_ohm_m_s": {"300 K": 6.1e-06, "600 K": 0.0053, "900 K": 0.067}, "undoped_conductivity_over_relaxation_time_by_axis_1e18_per_ohm_m_s": {"a": {"300 K": 6.8e-06, "600 K": 0.006, "900 K": 0.078}, "c": {"300 K": 4.6e-06, "600 K": 0.0039, "900 K": 0.043}}, "undoped_carriers_of_each_sign_per_cm3": {"300 K": 9800000000000.0, "600 K": 1.2e+16, "900 K": 2.1e+17}, "fermi_level_below_the_valence_band_top_eV": {"300 K": [-0.03, 0.05, 0.21, null], "600 K": [-0.13, 0.0, 0.19, null], "900 K": [-0.26, -0.07, 0.16, null]}, "conductivity_mass_in_electron_masses": {"300 K": [0.19, 0.23, 0.5, null], "600 K": [0.29, 0.31, 0.51, null], "900 K": [0.38, 0.4, 0.54, null]}, "seebeck_mass_in_electron_masses": {"300 K": [0.24, 0.24, 0.33, null], "600 K": [0.26, 0.27, 0.37, null], "900 K": [0.31, 0.32, 0.42, null]}, "highest_power_factor_over_relaxation_time_1e10_W_per_m_K2_s": {"300 K": 2.4, "600 K": 8.3, "900 K": 17}, "doping_at_that_power_factor_per_cm3": {"300 K": 5e+20, "600 K": 6e+20, "900 K": 7e+20}, "seebeck_coefficient_at_that_power_factor_microvolt_per_K": {"300 K": 34, "600 K": 61, "900 K": 80}, "with_a_coefficient_of_at_least_100_microvolt_per_K": {"highest_power_factor_over_relaxation_time_1e10_W_per_m_K2_s": {"300 K": 2.3, "600 K": 4.9, "900 K": 15}, "doping_at_that_power_factor_per_cm3": {"300 K": 6e+18, "600 K": 8e+19, "900 K": 4e+20}, "seebeck_coefficient_at_that_power_factor_microvolt_per_K": {"300 K": 168, "600 K": 101, "900 K": 100}}, "gap_of_these_bands_eV": 0.6}, "ground_state": {"method": "r²SCAN+rVV10", "program": "dft", "energy_above_hull_meV_per_atom": 7, "magnetic_order": "none"}, "notes_on_the_results": {"notes": ["The bands are r²SCAN's, corrected by a fit to HSE06's own levels at 46 k-points. Near the edges the fit misses a point that is left out of it by about 3 meV, on average.", "The bands have a gap of 0.60 eV, against a gap of 0.26 eV in r²SCAN with spin–orbit coupling. HSE06 was made self-consistent on a thin k-mesh, which can widen a narrow gap by about 0.05 eV.", "The sums count the calculated bands' states within 1.2 eV of the band edges, with BoltzTraP2's limit on the Fermi function's argument (fd._FD_XMAX) set to 60. For the second set, our script finds the mean squared velocity at each energy in bins of 0.005 meV, on up to eight randomly shifted k-meshes.", "BoltzTraP2 interpolated the bands from 641 k-points that symmetry leaves distinct, and misses further points near the edges by about 1 meV. The crystal's lattice planes lie up to 17.7 Å apart, so each k-point near a band edge was put on a line of 16 across the zone, at right angles to those planes. As a check, the sums were repeated with lines of half as many, and with a Fourier series that is smoother from one line to the next, each time with other random shifts. That changes the given tables of Seebeck coefficients and conductivities by 3% or less, with a coefficient's size taken as at least 86 μV/K and at most 500.", "The undoped crystal's own electrons and holes change the coefficient by 10 μV/K or more up to 10¹⁸ per cm³ at 900 K, and the second set's often at heavier doping and lower temperature too. Those values hang on the gap, and on giving electrons and holes the same relaxation time.", "The undoped values hang on the gap, and the coefficient above all on the assumption that electrons and holes have the same relaxation time. At 300 and 600 K they hold only for a perfect crystal, since a real one's defects can outnumber so few carriers.", "A null Seebeck coefficient at one doping is where the Fermi level would lie over 0.5 eV beyond the gap, which wasn't calculated.", "The values without an axis are for grains of all orientations side by side. It can conduct under 5% as well along c as it does at best, so the coefficient there is of little use, and a few carriers of the other sign can set it.", "The highest power factor is sought among the dopings of 10¹⁷ to 10²¹ per cm³ that give the coefficient the carriers' own sign, and leave the Fermi level within 0.5 eV of the gap. At 300, 600 and 900 K its coefficient is under 100 μV/K in size, so the carriers' own conduction of heat would leave a poor thermoelectric.", "The remaining notes are on the crystal's structure and ground state.", "In r²SCAN+rVV10, a gap as narrow as this crystal's is often half the real one, or less."]}, "run_times": {"this_property": ["r²SCAN single point, 2 runs (10 atoms): 5 s (49 k-points) and 10 s (169 k-points) on 4 vCPUs (AMD EPYC 9R45).", "r²SCAN single point with band energies, 2 runs (10 atoms, 100 k-points): 11 s (bands at 20 k-points) and 19 s (bands at 55 k-points) on 4 vCPUs.", "r²SCAN+SOC single point with band energies, 12 runs (10 atoms, 100 k-points): from 18 s (bands at 4 k-points) to 93 s (bands at 91 k-points) on 16 vCPUs, summing to 10 min.", "Gaussian-process model of a hybrid's correction to the bands, 4 runs: 2 s each on 4 vCPUs (AMD EPYC), summing to 8 s.", "HSE06+SOC single point with band energies, 3 runs (10 atoms, 16 k-points, light settings): from 5.6 min (bands at 12 k-points) to 8.2 min (bands at 18 k-points) on 16 vCPUs, summing to 21 min.", "BoltzTraP2, band interpolation and Boltzmann transport, 3 runs (10 atoms, 24 bands): from 30 s to 50 s (both of those: 641 irreducible k-points) on 4 vCPUs (AMD EPYC), summing to 2.0 min.", "Together these used 8.5 vCPU-hours."]}}